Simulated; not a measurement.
{"step": "AlI* + H* → Al* + HI*", "face": "γ-TiAl(110)", "about": "Part of a network of reactions for the thermal atomic layer deposition of TiAl on itself. The slab was cut from the crystal at rev-vdW-DF2's lattice (a = 2.808, c = 4.064 Å), and is 8.4 Å thick, with its lowest 57% of atoms held and Al outermost. Its indices are those of the usual four-atom cell, whose a is √2 times that one. In rev-vdW-DF2 it had the lowest surface energy, by only 1 to 3%, of 8 endings of 5 low-index faces that aren't polar, each in its smallest cell, at chemical potentials midway between those of the film's equilibria with its two neighbouring solids. In rev-vdW-DF2's tests of this slab with Cl, CO and an adatom, a finer k-mesh than the energies' moved an energy of adsorption by up to 0.02 eV (1.3%), a wider cell (where the site was the same) by 0.02 eV (1.4%), and more held layers by 0.09 eV (6.0%), where the percentages are of those energies' mean size. The film is taken to be this form of the crystal, though it may grow in another, or be amorphous. The clean slab has no moment in rev-vdW-DF2, but r²SCAN+rVV10 has a magnetic state that is 5 meV an atom lower, which isn't used.", "method": "Plane-wave PAW DFT in our DFT code. rev-vdW-DF2 made the structures and vibrations, from starts that learned potentials proposed, and r²SCAN+rVV10, optB88-vdW and RPBE are single points on those structures. optB88-vdW is close kin to rev-vdW-DF2, so their agreement shows little, and RPBE has no dispersion, so it binds large fragments too weakly. A star marks what is adsorbed. Each fragment is alone in its cell on a clean face, where a film that grows is crowded and rough. Energies are electronic, with no zero-point energy unless they say so. The slab is Al48Ti36, with its lowest 48 atoms held, in a cell of 1.37 nm² by 27.5 Å, with a dipole correction. Its k-mesh is 2×2 shifted for structures and 3×3 for energies, which are extrapolated from a Gaussian smearing of 0.2 eV. Each energy had a search for lower electronic states. rev-vdW-DF2's also tested for a magnet, and the other methods have spin only where it found one. Reactants and products are each at their lowest found, and apart, from runs that aren't among those timed here.", "search": "The learned potential PET-MAD began 36 scans and 80 guesses with the bonds half made, and refined the lowest.", "known_errors": ["Against 9 binding energies of H, O and small molecules on Ru, Rh and Ir, derived from measurements, the mean absolute error was 0.33 eV (29% of the mean size) in rev-vdW-DF2, 0.49 (43%) in r²SCAN+rVV10, 0.33 (29%) in optB88-vdW and 0.29 (25%) in RPBE. In rev-vdW-DF2, all of them were too strong. RPBE's error is mostly that of NH₃ and two alkanes, which it binds too weakly or not at all. In rev-vdW-DF2, 7 differences between them of over 0.2 eV (0.61 on average) were 25% off, and 100% had the right sign. So rev-vdW-DF2 missed our pass mark (0.2 eV and 25%, with differences under 50% off and 85% right in sign). Trends between faces are barely tested. No measured case had a halogen, a precursor or a large ligand, or was on Mo or a compound.", "In all 26 whole reactions that were checked against tabulated enthalpies (of metal halides, carbonyls and RuO₄), all four methods put the way from the gaseous precursor to the film too far uphill, by a mean 1.6 to 1.9 eV a molecule (47% to 57% of the mean size). Their spread doesn't show this error, and how it's shared among the steps is unknown.", "A random 162 steps were searched again on PET-MAD alone, about three times as hard and from another seed. In rev-vdW-DF2 its top was over 0.1 eV lower (about 14% of a typical barrier) in 24, and that much higher in 11. Only 10 of the lower ones were converged saddles that lead to the products, and those were at most 0.5 eV lower.", "As a test of the program alone, VASP made r²SCAN+rVV10 single points on the same structures for 1099 steps of smaller fragments without spin. Its barriers differed from our DFT code's by a mean 0.004 eV (0.6% of their mean size), and by at most 0.03."], "outcome": "Its barrier is unknown, which doesn't show that the step is slow. The search with the potential found no path from these reactants to these products.", "reaction_energy_eV": {"rev-vdW-DF2": 2.48, "r²SCAN+rVV10": 2.76, "optB88-vdW": 2.49, "RPBE": 2.42, "range": "0.34 eV, 13% of their mean size (0.28 eV without RPBE)", "signs": "agree"}, "run_times": ["a search for a fragment's poses with the learned potential PET-MAD (86 atoms): 168 s on 16 vCPUs (AMD EPYC).", "a search for a step's saddles with the learned potential PET-MAD (87 atoms): 807 s on 16 vCPUs (AMD EPYC)."]}